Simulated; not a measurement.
{"formula": "K3B6O10Br", "space_group": "R3m", "property": "relaxed structure and ground state", "method": {"name": "B3LYP", "program": "dft", "in_general": "The crystal is relaxed with density functional theory in a plane-wave PAW code, using B3LYP, a hybrid functional that was fitted to molecules, with a fifth of exact exchange, with spin. DFT starts from a learned potential's guess (PET-MAD or PET-OMat) where that lies near the starting structure, and from the starting structure too where the guess goes far. A few collinear magnetic orders are tried wherever a moment survives, and the relaxation keeps the starting symmetry unless such an order lowers it. All this is at 0 K, for perfectly ordered crystals, without zero-point energy, spin–orbit coupling, a Hubbard U or long-range dispersion forces. Here r²SCAN relaxes each crystal first and searches its magnetic orders. B3LYP then relaxes it again on a coarser k-mesh, and its energy is corrected to the usual mesh by the change that r²SCAN shows between the two. In HSE06, where we tested it, that leaves an error of about 2 meV per atom in an insulator, and up to 20 in a metal. Where both functionals give a crystal no moments and a gap of over 0.15 eV, and r²SCAN shows that the coarser mesh displaces its structure, that is corrected in the same way."}, "values": {"volume_Å3_per_atom": 13.53, "density_g_per_cm3": 2.59, "formation_energy_eV_per_atom": -2.574, "band_gap_eV": 6.84, "least_direct_gap_eV": 6.84, "magnetic_order": "none"}, "structure": {"cell": {"a": 10.166, "c": 9.073}, "sites": [["K", "9b", 0.1537, 0.8463, 0], ["B", "9b", 0.1489, 0.8511, 0.5521], ["B", "9b", 0.2457, 0.7543, 0.3359], ["O", "3a", 0, 0, 0.6671], ["O", "9b", 0.2196, 0.7804, 0.488], ["O", "18c", 0.1016, 0.4345, 0.2569], ["Br", "3a", 0, 0, 0.2112]], "relaxed_in": "B3LYP", "starting_structure": "a measured one from the Crystallography Open Database", "before_relaxation": {"space_group": "R3m", "cell": {"a": 10.125, "c": 8.869}, "sites": [["K", "9b", 0.1531, 0.8469, 0], ["B", "9b", 0.1499, 0.8501, 0.5553], ["B", "9b", 0.2463, 0.7537, 0.3378], ["O", "3a", 0, 0, 0.6652], ["O", "9b", 0.2218, 0.7782, 0.4939], ["O", "18c", 0.1006, 0.4331, 0.2584], ["Br", "3a", 0, 0, 0.2214]]}}, "measured": ["Measured at an unlisted temperature: a = 10.125 Å and c = 8.869 Å (Xia et al., Journal of Applied Crystallography, 2016; COD 2300613). The relaxed volume is 3.1% larger. In the measured cell, the relaxed fractional coordinates put every atom within 0.07 Å of its measured place."], "notes_on_the_results": {"notes": ["Relaxed K₃B₆O₁₀Br: space group R3m, 20 atoms in the primitive cell, 13.53 Å³ per atom, 2.59 g/cm³", "Neighbours: K has 6 O (2 at 2.82, 2 at 2.84 and 2 at 2.92 Å) and 2 Br at 3.32 and 3.35 Å. B1 has 3 O (2 at 1.36 and 1 at 1.37 Å). B2 has 4 O (1 at 1.45, 2 at 1.46 and 1 at 1.54 Å). O1 has 3 B at 1.54 Å. O2 and O3 have 2 B at 1.36 to 1.46 Å (126 to 133° apart) and 2 K at 2.82 to 2.92 Å. Br has 6 K (3 at 3.32 and 3 at 3.35 Å). The shortest K–B distance is 3.19 Å.", "Formation energy: −2.574 eV per atom, from bcc K (space group Im-3m), α-rhombohedral B (space group R-3m), O₂ molecules and solid Br₂ (space group Cmce).", "Magnetism: no moments.", "r²SCAN had relaxed the crystal to 13.08 Å³ per atom.", "Band gap (B3LYP): 6.84 eV, direct, at Γ. On this structure r²SCAN's gap is 5.84 eV, and direct."]}, "run_times": {"this_calculation": ["r²SCAN single point, 4 runs (20 atoms): from 5 s (3×3×3 k-mesh) to 19 s (54 k-points, spin-polarised) on 4 vCPUs (AMD EPYC), summing to 51 s.", "r²SCAN relaxation (20 atoms, 54 k-points, 5 steps): 6 s on 16 vCPUs (AMD EPYC).", "B3LYP relaxation (20 atoms, 3×3×3 k-mesh, 6 steps): 65 s on 16 vCPUs (AMD EPYC).", "r²SCAN single point with band energies (20 atoms, 54 k-points, bands at 39 k-points): 6 s on 16 vCPUs (AMD EPYC).", "r²SCAN single point with band energies (20 atoms, 54 k-points, bands at 3 k-points): 8 s on 4 vCPUs (AMD EPYC).", "B3LYP single point (20 atoms, 3×3×3 k-mesh): 10 s on 16 vCPUs (AMD EPYC).", "Together these used 27 vCPU-minutes."]}}